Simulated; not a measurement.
{"formula": "Au4BiSb3", "space_group": "Pm-3m", "property": "relaxed structure and formation energy", "method": {"name": "r²SCAN", "program": "our DFT code", "known_error": "On compounds other than oxides and halides in our tests, it missed measured formation enthalpies by 0.06 eV per atom and volumes by 1.6% on average. Its competing phases and elements may have used any of our builds. Put on one zero, their energies agreed within 0.13 meV per atom in nine of ten, but about one magnetic run in fifty ended in another state."}, "notes": ["A learned potential took the relaxation's first steps, and DFT finished it. No distortion of lower symmetry was looked for, except any that an order of spins or orbitals brings, so the crystal may be unstable against one.", "The values with spin–orbit coupling rest on a further run, with no atom moved. All the others leave it out. In our tests on six compounds, our DFT code and VASP differed by 0.01 eV per atom on average in the coupling's effect on the formation energy.", "The hull is built from a list of measured and predicted phases of these elements, in the same method. Most of those were relaxed by a learned potential and then loosely by DFT, which in a few left the potential's cell as it was.", "In our tests the cohesive energies of 22 transition metals missed by 0.4 eV per atom on average, and a compound carries its elements' errors in proportion.", "Without spin–orbit coupling, which lowers free atoms of Tl, Pb, Bi and Po, the cohesive energy is too high.", "The states at the Fermi level are averaged over about 0.1 eV.", "A label such as Au1 counts that element's sites, in the structure's order.", "The formation energy is relative to fcc Au, rhombohedral Bi and rhombohedral Sb.", "Our list of phases has no other structure of this formula, so none was compared."], "values": {"formation_energy_eV_per_atom": 0.001, "energy_above_hull_meV_per_atom": 38, "cohesive_energy_eV_per_atom": 2.95, "band_gap_eV": 0.0, "states_at_fermi_level_per_eV_per_atom": 0.49, "unenhanced_sommerfeld_coefficient_mJ_per_K2_per_mol_of_atoms": 1.16, "density_g_per_cm3": 11.9, "volume_Å3_per_atom": 23.76, "magnetic_order": "none", "formation_energy_with_spin_orbit_eV_per_atom": 0.017, "band_gap_with_spin_orbit_eV": 0.0, "states_at_fermi_level_with_spin_orbit_per_eV_per_atom": 0.5, "dimensions_of_bonding": 3, "is_polar": false, "nearest_neighbours_Å": {"Au–Bi": 2.88, "Au–Sb": 2.88}, "neighbours": {"Au1": "6 Sb at 2.88 Å [octahedron]", "Au2": "2 Bi at 2.88 Å and 4 Sb at 2.88 Å", "Bi": "6 Au at 2.88 Å [octahedron]", "Sb": "6 Au at 2.88 Å [octahedron]"}, "lowest_mixture_of_other_formulas": [{"formula": "AuSb2", "space_group": "Pa-3", "share_of_atoms": 0.562, "formation_energy_eV_per_atom": -0.059, "structure_is_from": "the Materials Project"}, {"formula": "AuBi", "space_group": "P6_3/mmc", "share_of_atoms": 0.25, "formation_energy_eV_per_atom": -0.012, "structure_is_from": "Alexandria"}, {"formula": "Au", "share_of_atoms": 0.188}], "energy_above_that_mixture_meV_per_atom": 38}, "structure": {"cell": {"a": 5.75}, "sites": [["Au", "1a", 0, 0, 0], ["Au", "3c", 0, 0.5, 0.5], ["Bi", "1b", 0.5, 0.5, 0.5], ["Sb", "3d", 0.5, 0, 0]], "relaxed_in": "r²SCAN", "before_relaxation": {"source": "a calculated one from the Alexandria database", "space_group": "Pm-3m", "cell": {"a": 5.8}, "sites": [["Au", "1a", 0, 0, 0], ["Au", "3c", 0, 0.5, 0.5], ["Bi", "1b", 0.5, 0.5, 0.5], ["Sb", "3d", 0.5, 0, 0]]}}, "notes_on_the_results": {"notes": ["The relaxed crystal is itself among the listed phases, one from Alexandria.", "No lower state came from starting with parallel spins."]}, "run_times": {"relaxation_and_ground_state": ["The learned potential PET-MAD, first guess at the structure, which DFT may not use (8 atoms): 17 s on 4 vCPUs (Intel Xeon).", "Our DFT code, r²SCAN single point, 5 runs (8 atoms): from 8 s (54 k-points, spin-polarised) to 11 s (500 k-points) on 4 vCPUs (AMD EPYC), summing to 46 s.", "Our DFT code, r²SCAN relaxation (8 atoms, 256 k-points, 4 steps): 13 s on 4 vCPUs (AMD EPYC).", "Our DFT code, r²SCAN single point with band energies (8 atoms, 256 k-points, bands at 55 k-points): 11 s on 4 vCPUs (AMD EPYC).", "Our DFT code, r²SCAN single point with density of states (8 atoms, 5×5×5 k-mesh, 10×10×10 k-mesh for the density of states): 13 s on 4 vCPUs (AMD EPYC).", "Our DFT code, r²SCAN+SOC single point with density of states (8 atoms, 5×5×5 k-mesh, 10×10×10 k-mesh for the density of states): 14 s on 16 vCPUs (AMD EPYC).", "Together these used 10 vCPU-minutes."]}}